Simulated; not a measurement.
{"formula": "ScZrFeRh", "space_group": "P4mm", "property": "orbital make-up of the electronic states", "method": {"name": "r²SCAN, with Löwdin's projections of the states", "program": "our DFT code", "known_error": "In our tests on 61 crystals, our DFT code and VASP agreed within 0.05 eV on a centre and 1 point on a share nine times in ten, but another choice of orbitals often changes a share by 10 to 60% of itself, and typically moves a centre by 0.1 eV, or by 0.3 for an early metal's d and 0.7 for a metal's p."}, "notes": ["Our DFT code projects the states on free atoms' orbitals, made orthogonal by Löwdin's method, and our own script averages over energy, so counts and shares are approximate.", "A shell's centre is the mean energy of the middle 80% of its filled states, over all its element's atoms, and its marks are the means around their 10% and 90% points. Its count includes its share of the bonds, so a formally empty shell has one too.", "Energies are from the Fermi level, and states are counted down to −12 eV, or −17 for Sc 3d and Zr 4d. A shell may have gaps between its marks, so its centre is a mean and needn't be a level. Weight in a distant band can pull a mark far out, and the centre too.", "Densities of states are of both spins, and are converged to about 5%, except beside narrow peaks and in dips. Those at the Fermi level are averaged over about 0.1 eV, so beside a steep edge they take in its tail.", "The rest of the states lies in shells that aren't named, such as most elements' outer s, or in no orbital, as between the atoms. Most metals' empty p shells aren't projected on, so their neighbours' counts and shares take in part of that weight.", "The d shell of Sc is wide enough to take in part of the neighbours' states, so its weight in the filled states and at the Fermi level can be too high.", "The remaining notes are on the crystal's structure and ground state.", "r²SCAN puts the magnetic metals Cr, Fe and Co too low in energy beside many of their compounds, so one that has been made can seem unstable, most of all where that element is among its competing phases.", "r²SCAN can give a metal moments that are too large, or that the real one lacks, and can choose the wrong order."], "caution": "The crystal's structure or ground state is in some doubt; see the notes after the results.", "structure": {"cell": {"a": 3.188, "c": 6.469}, "sites": [["Sc", "1a", 0, 0, 0], ["Zr", "1a", 0, 0, 0.4803], ["Fe", "1b", 0.5, 0.5, 0.2518], ["Rh", "1b", 0.5, 0.5, 0.743]], "relaxed_in": "r²SCAN", "starting_structure": "a calculated one from the Alexandria database"}, "values": {"filled_shells": {"Sc 3d": {"electrons_per_atom": 1.8, "centre_eV": -2.08, "lower_mark_eV": -3.9, "upper_mark_eV": -0.7}, "Zr 4d": {"electrons_per_atom": 3.1, "centre_eV": -2.5, "lower_mark_eV": -4.2, "upper_mark_eV": -0.9}, "Fe 3d": {"electrons_per_atom": 7.0, "centre_eV": -1.47, "lower_mark_eV": -2.8, "upper_mark_eV": -0.6}, "Rh 4d": {"electrons_per_atom": 8.4, "centre_eV": -2.98, "lower_mark_eV": -4.1, "upper_mark_eV": -1.6}}, "states_at_the_fermi_level_per_eV_per_atom": 0.3, "mean_states_per_eV_per_atom_in_ranges_from_the_fermi_level": {"−1.5 to 0 eV": 1.13, "−0.3 to 0 eV": 0.28, "0 to 0.3 eV": 0.38, "0 to 1.5 eV": 0.77}, "shares_at_the_fermi_level_percent": {"Fe 3d": 24, "Zr 4d": 18, "Rh 4d": 17, "Sc 3d": 16, "the rest": 25}, "states_at_the_fermi_level_per_eV_per_atom_of_its_element": {"Sc 3d": 0.19, "Zr 4d": 0.22, "Fe 3d": 0.29, "Rh 4d": 0.21}}, "ground_state": {"method": "r²SCAN", "program": "our DFT code", "energy_above_hull_meV_per_atom": 120, "magnetic_order": "antiferromagnetic", "kind_of_order_is_decided_in_this_method": false}, "notes_on_the_results": {"notes": ["Within 1.5 eV of the Fermi level the density of states, per eV and atom and averaged over about 0.1 eV, is highest (1.67) at −0.90 eV. Within 1.5 eV of the Fermi level it is lowest (0.27) at −0.10 eV.", "The remaining notes are on the crystal's structure and ground state.", "The magnetic order is undecided, since the lowest states are too close to rank with confidence.", "In its magnetic order, a distortion strains the crystal by up to 0.3%, which is averaged out in the structure that is given."]}, "run_times": {"this_property": ["Our DFT code, r²SCAN single point with density of states (8 atoms, 396 k-points, 2,310-point k-mesh for the density of states, spin-polarised): 55 s on 16 vCPUs (AMD EPYC)."]}}